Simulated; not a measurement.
{"formula": "Pd6Au3Zn", "space_group": "P2_1/m", "property": "electric field gradients and quadrupole couplings", "method": {"name": "r²SCAN", "program": "our DFT code", "known_error": "These runs use's own PAW data, which differ from the ground state's."}, "notes": ["The gradients are for atoms at rest. Vzz is the tensor's principal value of largest size. A coupling is the size of eQVzz/h, for the isotope's tabulated quadrupole moment Q (Stone, IAEA, INDC(NDS)-0833, 2021). A site's number counts its element's sites in the structure's order.", "Spin–orbit coupling is left out, which can move the gradients at and beside Au. In our tests it moved some heavy elements' by next to nothing, and Bi's in Bi₂Se₃ by over half."], "caution": "Some of these results are doubtful; see the notes after them.", "values": {"sites": {"Pd1": {"Vzz_1e21_V_per_m2": -1.87, "asymmetry": 0.17, "isotope": "105Pd", "quadrupole_coupling_size_MHz": 29.8, "highest_NQR_line_MHz": 8.89}, "Pd2": {"Vzz_1e21_V_per_m2": -1.76, "asymmetry": 0.42, "isotope": "105Pd", "quadrupole_coupling_size_MHz": 28.1, "highest_NQR_line_MHz": 8.17}, "Pd3": {"Vzz_1e21_V_per_m2": 2.08, "asymmetry": 0.39, "isotope": "105Pd", "quadrupole_coupling_size_MHz": 33.1, "highest_NQR_line_MHz": 9.66}, "Pd4": {"Vzz_1e21_V_per_m2": -0.75, "asymmetry": 0.37, "isotope": "105Pd", "quadrupole_coupling_size_MHz": 12.0, "highest_NQR_line_MHz": 3.5}, "Pd5": {"Vzz_1e21_V_per_m2": -1.56, "asymmetry": 0.77, "isotope": "105Pd", "quadrupole_coupling_size_MHz": 24.9, "highest_NQR_line_MHz": 6.83}, "Pd6": {"Vzz_1e21_V_per_m2": -0.68, "asymmetry": 0.17, "isotope": "105Pd", "quadrupole_coupling_size_MHz": 10.9, "highest_NQR_line_MHz": 3.25}, "Au1": {"Vzz_1e21_V_per_m2": 0.77, "asymmetry": 0.65, "Vzz_axis": "along b", "isotope": "197Au", "quadrupole_coupling_size_MHz": 10.2, "highest_NQR_line_MHz": 5.43}, "Au2": {"Vzz_1e21_V_per_m2": 1.82, "asymmetry": 0.8, "Vzz_axis": "towards a neighbouring Pd", "isotope": "197Au", "quadrupole_coupling_size_MHz": 24.1, "highest_NQR_line_MHz": 13.2}, "Au3": {"Vzz_1e21_V_per_m2": -2.57, "asymmetry": 0.85, "Vzz_axis": "towards a neighbouring Pd", "isotope": "197Au", "quadrupole_coupling_size_MHz": 33.9, "highest_NQR_line_MHz": 18.9}, "Zn": {"Vzz_1e21_V_per_m2": 1.06, "asymmetry": 0.77, "isotope": "67Zn", "quadrupole_coupling_size_MHz": 3.12, "highest_NQR_line_MHz": 0.859}}}, "structure": {"cell": {"a": 8.675, "b": 4.004, "c": 8.937, "beta": 92.47}, "sites": [["Pd", "2e", 0.0497, 0.25, 0.4004], ["Pd", "2e", 0.274, 0.25, 0.0086], ["Pd", "2e", 0.3486, 0.25, 0.3061], ["Pd", "2e", 0.4547, 0.25, 0.6078], ["Pd", "2e", 0.6297, 0.25, 0.1809], ["Pd", "2e", 0.8429, 0.25, 0.7984], ["Au", "2e", 0.1554, 0.25, 0.7082], ["Au", "2e", 0.7466, 0.25, 0.4941], ["Au", "2e", 0.947, 0.25, 0.0963], ["Zn", "2e", 0.5566, 0.25, 0.8879]], "relaxed_in": "r²SCAN", "starting_structure": "a calculated one from the Alexandria database"}, "ground_state": {"method": "r²SCAN", "program": "our DFT code", "energy_above_hull_meV_per_atom": 14, "magnetic_order": "none"}, "notes_on_the_results": {"notes": ["At Au1, a coarser mesh of k-points changes the gradient by 9%.", "At Au2, a coarser mesh of k-points changes the gradient by 7%.", "By Löwdin's projections in our DFT code, Au1's d orbitals hold 9.73 electrons, and dxy + dx²−y² − (dxz + dyz)/2 − dz² is 0.00, with z along the axis of Vzz; Au2's d orbitals hold 9.71 electrons, and dxy + dx²−y² − (dxz + dyz)/2 − dz² is −0.01, with z along the axis of Vzz; Au3's d orbitals hold 9.73 electrons, and dxy + dx²−y² − (dxz + dyz)/2 − dz² is +0.01, with z along the axis of Vzz. These counts move charge from anions to cations, so they compare only between sites with like neighbours, and to about 0.03 electron. A positive imbalance makes Vzz more positive, but uneven p orbitals, which aren't counted, often outweigh it.", "The gradient at Pd1, Pd2, Pd3, Pd4, Pd5 and Pd6 is what is left of large parts that cancel. In our repeats of gradients over 0.3 × 10²¹ V/m² that passed our other checks, our DFT code's and VASP's sizes differed by over a quarter at 3 of 36 sites of Pd.", "The gradient at Au1, Au2 and Au3 is less sure than the known error says. Those of linear gold(I) were 11 to 38% too small, and those of square-planar gold(III) up to 1.9 mm/s off, most of all where the measured one is near zero.", "At Pd1, Pd2, Pd3, Pd4, Pd5, Pd6 and Zn, a coarser mesh of k-points may change the gradient by up to a quarter, or by 0.04 × 10²¹ V/m² where it is small.", "Where the asymmetry is near 1, Vzz's sign and axis say little.", "The remaining notes are on the crystal's structure and ground state.", "The crystal's relaxation moved far from the starting structure."]}, "run_times": {"this_property": ["Our DFT code, r²SCAN single point with electric field gradients (20 atoms, 616 k-points): 64 s on 16 vCPUs (Intel Xeon).", "Our DFT code, r²SCAN single point with electric field gradients on a coarser k-mesh as a check (20 atoms, 300 k-points): 57 s on 16 vCPUs (Intel Xeon).", "Our DFT code, r²SCAN single point (20 atoms, 300 k-points): 59 s on 16 vCPUs (Intel Xeon).", "Together these used 48 vCPU-minutes."]}}